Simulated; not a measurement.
{"formula": "Rb2LiBiCl6", "space_group": "Fm-3m", "property": "spin–orbit splittings at the band edges", "method": {"name": "r²SCAN with spin–orbit coupling", "program": "dft", "known_error": "In our tests on 11 semiconductors with no atom heavier than tellurium, r²SCAN's split-off energies were typically 5% under the measured ones (in Carrier and Wei, arXiv:cond-mat/0403409), while its gaps are usually too narrow, and its spin splittings have had only one test against measurement (Sakano et al., arXiv:1205.3005)."}, "notes": ["The bands, and so the gap, were made self-consistent with spin–orbit coupling, with no atom moved.", "The crystal has an inversion, which with time reversal keeps every level twofold, so no band's spins are split.", "The remaining notes are on the crystal's structure and ground state.", "Without spin–orbit coupling, the gap in r²SCAN+rVV10 of a compound of Pb, Bi or Po can be far wider than the real one, as it is in PbTe and Bi₂Te₃.", "With spin–orbit coupling a gap in r²SCAN+rVV10 is usually too narrow, so it needn't be nearer the real one than the gap without."], "values": {"r²SCAN_gap_without_the_coupling_eV": 4.06, "r²SCAN_gap_with_the_coupling_eV": 2.9, "valence_top_at": "X", "conduction_bottom_at": "Γ", "valence_spin_splitting_meV": 0, "valence_spin_splitting_coefficient_α_eV_Å": 0, "conduction_spin_splitting_meV": 0, "conduction_spin_splitting_coefficient_α_eV_Å": 0}, "structure": {"cell": {"a": 10.384}, "sites": [["Rb", "8c", 0.25, 0.25, 0.25], ["Li", "4a", 0, 0, 0], ["Bi", "4b", 0.5, 0.5, 0.5], ["Cl", "24e", 0.2418, 0, 0]], "relaxed_in": "r²SCAN+rVV10", "starting_structure": "a calculated one from the Materials Project"}, "ground_state": {"method": "r²SCAN+rVV10", "program": "dft", "energy_above_hull_meV_per_atom": 23, "magnetic_order": "none"}, "notes_on_the_results": {"notes": ["Without the coupling, the conduction edge at L has three levels within 1.09 eV. With it, the second pair of levels there lies 1.82 eV higher than the first, and the third 2.42 eV higher. The closest fit to one threefold level has a split-off energy of 1.89 eV. That doesn't count as a value, since levels so far apart may be unrelated, and fit by chance.", "Without the coupling, the valence edge isn't a threefold level that lies clear of the other bands, so it gets no split-off energy."]}, "run_times": {"this_property": ["r²SCAN single point, 2 runs (10 atoms): 6 s (3×3×3 k-mesh) and 8 s (5×5×5 k-mesh) on 4 vCPUs (Intel Xeon).", "r²SCAN single point with band energies, 2 runs (10 atoms, 3×3×3 k-mesh): 6 s (bands at 22 k-points) and 6 s (bands at 6 k-points) on 4 vCPUs (AMD EPYC).", "r²SCAN+SOC single point with band energies (10 atoms, 3×3×3 k-mesh, with a search for the band edges over many further k-points): 6 s on 16 vCPUs (AMD EPYC).", "Together these used 3.3 vCPU-minutes."]}}